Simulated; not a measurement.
{"formula": "Ag2Au5Sb", "space_group": "Cmmm", "property": "orbital make-up of the electronic states", "method": {"name": "r²SCAN, with Löwdin's projections of the states", "program": "our DFT code", "known_error": "In our tests on 61 crystals, our DFT code and VASP agreed within 0.05 eV on a centre and 1 point on a share nine times in ten, but another choice of orbitals often changes a share by 10 to 60% of itself, and typically moves a centre by 0.1 eV, or by 0.3 for an early metal's d and 0.7 for a metal's p."}, "notes": ["Our DFT code projects the states on free atoms' orbitals, made orthogonal by Löwdin's method, and our own script averages over energy, so counts and shares are approximate.", "A shell's centre is the mean energy of the middle 80% of its filled states, over all its element's atoms, and its marks are the means around their 10% and 90% points. Its count includes its share of the bonds, so a formally empty shell has one too.", "Energies are from the Fermi level, and states are counted down to −12 eV, or −17 for Sb 5s and Sb 5p. A shell may have gaps between its marks, so its centre is a mean and needn't be a level. Weight in a distant band can pull a mark far out, and the centre too.", "Densities of states are of both spins, and are converged to about 5%, except beside narrow peaks and in dips. Those at the Fermi level are averaged over about 0.1 eV, so beside a steep edge they take in its tail.", "These states are calculated without spin–orbit coupling, which would split Au 5d and Sb 5p."], "caution": "Some of these results are doubtful; see the notes after them.", "values": {"filled_shells": {"Ag 4d": {"electrons_per_atom": 9.9, "centre_eV": -4.59, "lower_mark_eV": -6.1, "upper_mark_eV": -2.9}, "Au 5d": {"electrons_per_atom": 9.8, "centre_eV": -4.34, "lower_mark_eV": -6.1, "upper_mark_eV": -2.6}, "Sb 5s": {"electrons_per_atom": 1.9, "centre_eV": -9.33, "lower_mark_eV": -11.5, "upper_mark_eV": -2.2}, "Sb 5p": {"electrons_per_atom": 3.5, "centre_eV": -4.05, "lower_mark_eV": -7.2, "upper_mark_eV": -0.5}}, "states_at_the_fermi_level_per_eV_per_atom": 0.29, "mean_states_per_eV_per_atom_in_ranges_from_the_fermi_level": {"−1.5 to 0 eV": 0.34, "−0.3 to 0 eV": 0.34, "0 to 0.3 eV": 0.28, "0 to 1.5 eV": 0.27}, "shares_at_the_fermi_level_percent": {"Sb 5p": 24, "Au 5d": 19, "Ag 4d": 4, "Sb 5s": 2, "the rest": 51}, "states_at_the_fermi_level_per_eV_per_atom_of_its_element": {"Ag 4d": 0.047, "Au 5d": 0.087, "Sb 5s": 0.041, "Sb 5p": 0.56}}, "structure": {"cell": {"a": 8.281, "b": 8.264, "c": 8.614}, "sites": [["Ag", "4g", 0.2514, 0, 0], ["Ag", "4k", 0, 0, 0.2359], ["Au", "4i", 0, 0.2488, 0], ["Au", "4j", 0, 0.2402, 0.5], ["Au", "4l", 0, 0.5, 0.2409], ["Au", "8m", 0.25, 0.25, 0.2373], ["Sb", "4h", 0.2544, 0, 0.5]], "relaxed_in": "r²SCAN", "starting_structure": "a calculated one from the Alexandria database"}, "ground_state": {"method": "r²SCAN", "program": "our DFT code", "energy_above_hull_meV_per_atom": 79, "magnetic_order": "none"}, "notes_on_the_results": {"notes": ["Within 1.5 eV of the Fermi level the density of states, per eV and atom and averaged over about 0.1 eV, is highest (0.46) at −0.95 eV. Within 1.5 eV of the Fermi level it is lowest (0.20) at −1.40 eV.", "The rest of the states lies in shells that aren't named, such as most elements' outer s, or in no orbital, as between the atoms. At the Fermi level it is so large that the named shells are a poor description. Most metals' empty p shells aren't projected on, so their neighbours' counts and shares take in part of that weight."]}, "run_times": {"this_property": ["Our DFT code, r²SCAN single point with density of states (16 atoms, 144 k-points, 968-point k-mesh for the density of states): 1.7 min on 16 vCPUs (Intel Xeon)."]}}